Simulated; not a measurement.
{"formula": "Mg3Bi2", "space_group": "P-3m1", "property": "core-level binding energy in X-ray photoemission", "of": {"line": "Mg 2p3/2"}, "method": {"name": "HSE06 without the valence electrons' spin–orbit coupling, with a core electron taken out of one atom in a supercell of 45 atoms, and the valence electrons relaxed (ΔSCF)", "program": "dft", "known_error": "In our tests without moments, this calculation in HSE06 missed 25 measured lines of B to Ti by 0.45 eV on average, mostly on the low side."}, "notes": ["The hole leaves the supercell charged. The DFT code adds 0.13 eV for its periodic images, with the electrons' permittivity of 14.0 to 16.7 that it gives in r²SCAN.", "Counted from the valence band's top, an energy tells as much of that top as of the atom's charge, and a spectrum that is counted from the Fermi level would lie higher.", "If the valence band's top is mainly of the p states of Bi, spin–orbit coupling would raise it, and the energy with it, by tenths of an eV.", "The sites of Mg are numbered as the structure lists them, and a value without a site is the mean over its atoms.", "The energies are the calculation's own, with no measured line to set their scale. In the supercell, the DFT code's search for a lower state of the electrons was off. Satellites, vibrations and surfaces are left out.", "The remaining notes are on the crystal's structure and ground state.", "Without spin–orbit coupling, the gap in r²SCAN+rVV10 of a compound of Pb, Bi or Po can be far wider than the real one, as it is in PbTe and Bi₂Te₃.", "With spin–orbit coupling a gap in r²SCAN+rVV10 is usually too narrow, so it needn't be nearer the real one than the gap without."], "values": {"binding_energy_from_the_valence_band_top_eV": 50.61, "binding_energy_from_the_valence_band_top_by_site_eV": {"Mg1": 51.01, "Mg2": 50.41}, "counted_from": "the valence band's top"}, "structure": {"cell": {"a": 4.647, "c": 7.373}, "sites": [["Mg", "1a", 0, 0, 0], ["Mg", "2d", "1/3", "2/3", 0.3711], ["Bi", "2d", "1/3", "2/3", 0.7773]], "relaxed_in": "r²SCAN+rVV10", "starting_structure": "a calculated one from the Materials Project"}, "ground_state": {"method": "r²SCAN+rVV10", "program": "dft", "energy_above_hull_meV_per_atom": 0, "magnetic_order": "none"}, "notes_on_the_results": {"notes": ["The same calculation in plain r²SCAN gives a mean of 52.05 eV. Part of that difference is the core's own, and alike in all of the element's crystals."]}, "run_times": {"this_property": ["HSE06 single point (5 atoms, 81 k-points): 12 s on 16 vCPUs (AMD EPYC).", "r²SCAN DFPT permittivity and Born charges with their ground state (5 atoms, 288 k-points, 5,376-point non-uniform k-mesh for the field's response in a reduced basis): 7.0 min on 32 vCPUs (Intel Xeon).", "pydefect, image-charge correction: 2 s on 4 vCPUs (AMD EPYC).", "HSE06 ΔSCF core-level binding energy from a ground state and a spin-polarised core-hole run, 2 runs (45 atoms, 9 k-points): 6.5 to 8.7 min each on 32 vCPUs (AMD EPYC).", "r²SCAN+rVV10 single point (5 atoms, 81 k-points): 4 s on 4 vCPUs (Intel Xeon).", "r²SCAN single point (5 atoms, 81 k-points): 2 s on 4 vCPUs (AMD EPYC).", "r²SCAN ΔSCF core-level binding energy from a ground state and a spin-polarised core-hole run, 2 runs (45 atoms, 9 k-points): 46 s to 1.7 min each on 16 vCPUs (AMD EPYC).", "Together these used 13 vCPU-hours."]}}